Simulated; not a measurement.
{"formula": "Sr2Mg2Sb3", "space_group": "C2/m", "property": "lattice thermal conductivity", "of": {"temperature_K": 300}, "method": {"name": "the phonons' Boltzmann equation with three-phonon, four-phonon and isotope scattering, and wave-like tunnelling between branches, on forces from r²SCAN+rVV10", "program": "The DFT code, phono3py 4.13 and FourPhonon 1.3, with our own scripts for the force constants", "known_error": "In our test of r²SCAN near 300 K on 44 crystals that are bonded in three dimensions, it lay typically 13% above single crystals' measured values and 50% above polycrystals', and one in ten was off by a factor of 2."}, "notes": ["The crystal is taken as perfectly ordered, and any mixing of its elements on one kind of site, as in a solid solution, would usually lower the conductivity, and greatly if their masses differ widely.", "The conductivity is a mean over directions, for the perfect lattice as it is at 0 K, whether or not that survives to this temperature.", "The force constants were fitted to the forces in 100 randomly displaced supercells, with Born charges found by perturbation theory with r²SCAN.", "The strongest bonds set the cubic forces' share, which says little of a loosely held atom.", "The carriers' medians are weighted by the heat that each mode carries, and that of the free path needn't be the product of the other two. These medians follow whichever modes still carry the heat, so more scattering can raise them.", "Branches are counted from the lowest at each wavevector.", "The phonons' mesh has 450 wavevectors, and a listed mode's share of the heat is that of all its equivalent wavevectors together. The modes nearest Γ also stand for the longer waves that the mesh misses, so their shares, and those of the lowest frequencies, depend on the mesh.", "Tunnelling between branches is in the conductivity, and is left out of the shares of the heat and of the medians.", "An element's sites are numbered in the order in which the structure lists them.", "Wavevectors q are in the reciprocal axes of the conventional cell.", "The values leave out spin–orbit coupling.", "The remaining notes are on the crystal's structure and ground state.", "Without spin–orbit coupling, a narrow gap in r²SCAN+rVV10 of a compound of Sb, Te, Hg or Tl can be too wide as well as too narrow."], "structure": {"cell": {"a": 17.389, "b": 4.718, "c": 13.083, "beta": 125.79}, "sites": [["Sr", "4i", 0.1091, 0, 0.4581], ["Sr", "4i", 0.233, 0, 0.832], ["Mg", "4i", 0.0859, 0, 0.1568], ["Mg", "4i", 0.4582, 0, 0.1834], ["Sb", "4i", 0.1197, 0, 0.9678], ["Sb", "4i", 0.3435, 0, 0.6894], ["Sb", "4i", 0.4179, 0, 0.3719]], "relaxed_in": "r²SCAN+rVV10", "starting_structure": "a calculated one from the Alexandria database"}, "values": {"conductivity_W_per_m_K": 2.2, "conductivity_by_axis_W_per_m_K": {"a": 1.8, "b": 2.6, "c": 2.1}, "principal_conductivities_W_per_m_K": [1.7, 2.1, 2.6], "isotopically_pure_conductivity_W_per_m_K": 2.2, "conductivity_in_100_nm_grains_W_per_m_K": 1.6, "conductivity_by_axis_within_one_100_nm_grain_W_per_m_K": {"a": 1.4, "b": 2.0, "c": 1.5}, "frequency_below_which_heat_is_carried_in_100_nm_grains_cm-1": {"50%": 51, "90%": 97}, "percent_of_heat_by_the_lowest_three_branches_in_100_nm_grains": 52, "lattice_thermal_diffusivity_mm2_per_s": 1.7, "isochoric_heat_capacity_MJ_per_m3_K": 1.28, "heat_carriers": {"median_free_path_nm": 24, "median_speed_km_per_s": 1.9, "median_lifetime_ps": 12, "percent_of_heat_capacity_that_carries_half_the_heat": 1.6}, "frequency_below_which_heat_is_carried_cm-1": {"50%": 45, "90%": 91}, "percent_of_heat_by_frequency_cm-1": {"0 to 20": 13, "20 to 40": 31, "40 to 60": 26, "60 to 80": 14, "80 to 100": 9, "100 to 120": 4, "over 120": 3}, "percent_of_heat_by_branch": {"1": 19, "2": 19, "3": 24, "4": 5, "5": 5, "6": 3, "7 to 42": 25}, "modes_that_carry_the_most_heat": [{"branch": 3, "at": "q = (0, 0, 1/5)", "equivalent_wavevectors": 2, "frequency_cm-1": 25, "speed_km_per_s": 3.8, "lifetime_ps": 65, "percent_of_heat": 4.0}, {"branch": 3, "at": "q = (0, 1/15, 0)", "equivalent_wavevectors": 2, "frequency_cm-1": 20, "speed_km_per_s": 4.1, "lifetime_ps": 73, "percent_of_heat": 3.4}, {"branch": 3, "at": "q = (1/3, 0, −1/5)", "equivalent_wavevectors": 2, "frequency_cm-1": 28, "speed_km_per_s": 4.2, "lifetime_ps": 24, "percent_of_heat": 1.8}, {"branch": 3, "at": "q = (1/3, 1/15, −1/5)", "equivalent_wavevectors": 4, "frequency_cm-1": 32, "speed_km_per_s": 3.9, "lifetime_ps": 17, "percent_of_heat": 1.7}, {"branch": 1, "at": "q = (0, 1/15, 1/5)", "equivalent_wavevectors": 4, "frequency_cm-1": 17, "speed_km_per_s": 2.1, "lifetime_ps": 57, "percent_of_heat": 1.7}, {"branch": 3, "at": "q = (0, 1/15, 1/5)", "equivalent_wavevectors": 4, "frequency_cm-1": 33, "speed_km_per_s": 4.0, "lifetime_ps": 14, "percent_of_heat": 1.5}, {"branch": 3, "at": "q = (1/3, 0, 0)", "equivalent_wavevectors": 2, "frequency_cm-1": 30, "speed_km_per_s": 3.6, "lifetime_ps": 25, "percent_of_heat": 1.3}, {"branch": 2, "at": "q = (1/3, 0, −1/5)", "equivalent_wavevectors": 2, "frequency_cm-1": 16, "speed_km_per_s": 2.4, "lifetime_ps": 50, "percent_of_heat": 1.2}], "heat_capacity_weighted_anharmonic_linewidth_percent_of_frequency": 1.3, "cubic_forces_at_classical_thermal_displacements_percent_of_harmonic": 21, "four_phonon_percent_of_heat_carrying_phonons_scattering": 10, "tunnelling_percent_of_conductivity": 6}, "ground_state": {"method": "r²SCAN+rVV10", "program": "dft", "energy_above_hull_meV_per_atom": 15, "magnetic_order": "none"}, "notes_on_the_results": {"notes": ["The direction of the lowest principal value lies 6° from the normal to b and c.", "The conductivity would be 12% higher without four-phonon scattering, and 2% lower in the relaxation-time approximation.", "Our own correction for the longest sound waves, which phono3py's mesh samples poorly, gives 11% of the conductivity.", "The grains' walls are taken to scatter every phonon. The conductivity in grains includes 0.13 W/(m K) of tunnelling, which was calculated again with the walls' scattering added to the modes' widths. The values by axis within one grain include tunnelling.", "Tunnelling isn't calculated again for the mean values without four-phonon scattering and with one isotope of each element, but is held at 0.13 W/(m K).", "By the fitted force constants, the lowest optical mode at Γ is 48 cm⁻¹, moving the atoms mostly along b, with 73% of its kinetic energy on Sb (57% on Sb3) and 25% on Sr (13% on Sr2 and 12% on Sr1); and the lowest mode of the waves that double the cell, at q = (1, 0, 1/2), is 32 cm⁻¹, moving the atoms mostly along b, with 69% of its kinetic energy on Sb (30% on Sb3 and 23% on Sb2) and 25% on Sr (12% on Sr2 and 12% on Sr1). Under 40 cm⁻¹ the fit can be off by tens of cm⁻¹, and can hide a weak instability. A mode can be low because its atoms are heavy, so these shares needn't show which atom is held most loosely.", "A separate calculation of its harmonic spectrum, by frozen waves, found no imaginary mode at its own wavevectors."]}, "run_times": {"this_property": ["Drawing of randomly displaced supercells: 1 s on 4 vCPUs (Intel Xeon).", "r²SCAN+rVV10 single point, 51 runs: from 8 s (56 atoms, 4 k-points) to 71 s (70 atoms, 2×2×2 k-mesh) on 16 vCPUs, summing to 20 min.", "r²SCAN+rVV10 single point, 43 runs: from 20 s (56 atoms, 4 k-points) to 3.0 min (56 atoms, 2×2×2 k-mesh) on 4 vCPUs, summing to 49 min.", "r²SCAN+rVV10 single point, 10 runs (70 atoms): from 3 s (4 k-points) to 4 s (8 k-points) on one H100 GPU, summing to 35 s.", "r²SCAN DFPT permittivity and Born charges with their ground state (14 atoms, 108 k-points, further k-points of its own for the field's response): 97 s on 16 vCPUs (AMD EPYC).", "phono3py and FourPhonon, phonon Boltzmann transport with three-phonon scattering and randomly sampled four-phonon processes, after a fit of force constants to given forces (14 atoms, 450 three-phonon q-points): 3.6 min on 16 vCPUs (Intel Xeon).", "Together these used 9.9 vCPU-hours and 35 s of an H100."]}}